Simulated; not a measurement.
{"formula": "K2Au2SnS4", "space_group": "C2/c", "property": "relaxed structure and ground state", "method": {"name": "BLYP", "program": "dft", "in_general": "The crystal is relaxed with density functional theory in a plane-wave PAW code, using BLYP, a GGA functional, with spin. DFT starts from a learned potential's guess (PET-MAD or PET-OMat) where that lies near the starting structure, and from the starting structure too where the guess goes far. A few collinear magnetic orders are tried wherever a moment survives, and the relaxation keeps the starting symmetry unless such an order lowers it. All this is at 0 K, for perfectly ordered crystals, without zero-point energy, spin–orbit coupling, a Hubbard U or long-range dispersion forces."}, "structure": {"cell": {"a": 10.88, "b": 15.742, "c": 8.36, "beta": 110.49}, "sites": [["K", "8f", 0.2144, 0.1322, 0.2841], ["Au", "8f", 0.135, 0.3375, 0.0504], ["Sn", "4e", 0, 0.843, 0.25], ["S", "8f", 0.0398, 0.2404, 0.5196], ["S", "8f", 0.192, 0.0648, 0.8895]], "relaxed_in": "BLYP", "starting_structure": "a measured one from the Crystallography Open Database", "before_relaxation": {"space_group": "P-1", "cell": {"a": 7.314, "b": 8.212, "c": 9.11, "alpha": 72, "beta": 82.18, "gamma": 68.28}, "sites": [["K", "2i", 0.0293, 0.2549, 0.0792], ["K", "2i", 0.217, 0.186, 0.5796], ["Au", "2i", 0.2678, 0.6694, 0.5781], ["Au", "2i", 0.4683, 0.2877, 0.1703], ["Sn", "2i", 0.3746, 0.7245, 0.1941], ["S", "2i", 0.2133, 0.5036, 0.2557], ["S", "2i", 0.24, 0.9148, 0.3657], ["S", "2i", 0.2774, 0.4171, 0.7811], ["S", "2i", 0.2916, 0.9194, 0.9375]]}}, "values": {"volume_Å3_per_atom": 37.25, "density_g_per_cm3": 3.56, "formation_energy_eV_per_atom": -0.808, "band_gap_eV": 1.78, "least_direct_gap_eV": 1.95, "magnetic_order": "none"}, "measured": ["The calculation began from the structure of COD 4001731 (Liao and Kanatzidis, Chemistry of Materials 5, 1561, 1993)."], "notes_on_the_results": {"notes": ["Relaxed K₂Au₂SnS₄: space group C2/c, 18 atoms in the primitive cell, 37.25 Å³ per atom, 3.56 g/cm³", "The crystal began in space group P-1 with 18 atoms in the primitive cell, and ended within 0.03 Å of this higher symmetry.", "Neighbours: K has 5 S at 3.26 to 3.61 Å. Au has 2 S at 2.34 and 2.35 Å (178° apart). Sn has 4 S (2 at 2.47 and 2 at 2.49 Å) [SnS₄ tetrahedron, angles 107 to 116°]. S1 has 1 Au at 2.35 Å, 1 Sn at 2.49 Å (Au–S–Sn 101°) and 3 K (1 at 3.29, 1 at 3.47 and 1 at 3.61 Å). S2 has 1 Au at 2.34 Å, 1 Sn at 2.47 Å (Au–S–Sn 101°) and 2 K at 3.26 and 3.39 Å. The shortest K–Au distance is 3.72 Å and Au–Sn 3.73 Å.", "DFT ends in this structure from a learned potential's guess, which lay near the starting structure.", "Formation energy: −0.808 eV per atom, from bcc K (space group Im-3m), fcc Au (space group Fm-3m), grey Sn (space group Fd-3m) and orthorhombic S₈ (space group Fddd).", "Magnetism: no moments survive from a start with parallel spins.", "Band gap (BLYP): 1.78 eV, indirect, from the zone-boundary point k = (0, 1, 0) to Γ. The least direct gap is 1.95 eV, at Γ. Here k is in the reciprocal axes of the conventional cell."]}, "run_times": {"this_calculation": ["BLYP single point (18 atoms, 3×3×3 k-mesh, spin-polarised): 45 s on 4 vCPUs (AMD EPYC).", "BLYP relaxation, 3 runs (18 atoms): from 7 s (18 k-points, 2 steps) to 27 s (80 k-points, 2 steps) on 16 vCPUs, summing to 60 s.", "BLYP single point with band energies (18 atoms, 18 k-points, bands at 76 k-points): 14 s on 16 vCPUs (AMD EPYC).", "BLYP single point with band energies (18 atoms, 18 k-points, bands at 14 k-points): 33 s on 4 vCPUs (AMD EPYC).", "Together these used 25 vCPU-minutes."]}}